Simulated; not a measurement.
{"formula": "ScTiSnC", "space_group": "P6_3mc", "property": "plasma frequency and Fermi velocity", "method": {"name": "r²SCAN", "program": "The DFT code and BoltzTraP2 26.3.1", "known_error": "In our tests on 28 metals, its plasma frequencies missed the measured ones by 13% in the median and were mostly too high, most of all in the magnets Fe and FeSn, at 1.7 and 2.6 times the measured."}, "notes": ["BoltzTraP2 interpolated the bands from 320 irreducible k-points. The sums over the Fermi surface are at 300 K, without spin–orbit coupling. The plasma frequency is Drude's, unscreened. All electrons are taken to have one mean free path λ, which isn't calculated. Correlations that make electrons heavier are left out."], "structure": {"cell": {"a": 3.25, "c": 14.305}, "sites": [["Sc", "2b", "1/3", "2/3", 0], ["Ti", "2b", "1/3", "2/3", 0.337], ["Sn", "2b", "1/3", "2/3", 0.6752], ["C", "2a", 0, 0, 0.4104]], "relaxed_in": "r²SCAN", "starting_structure": "a calculated one from the Open Quantum Materials Database"}, "values": {"plasma_frequency_eV": 3.61, "rms_fermi_velocity_1e5_m_per_s": 5.33, "resistivity_times_mean_free_path_1e-16_ohm_m2": 20.5, "lowest_plasma_frequency_eV": 1.18, "highest_plasma_frequency_eV": 4.34, "resistivity_times_mean_free_path_along_best_axis_1e-16_ohm_m2": 14.3, "resistivity_times_mean_free_path_along_worst_axis_1e-16_ohm_m2": 151}, "ground_state": {"method": "r²SCAN", "program": "dft", "energy_above_hull_meV_per_atom": 44, "magnetic_order": "none"}, "notes_on_the_results": {"notes": ["The plasma frequency is 4.34 eV in the ab plane and 1.18 along c, with a root mean square of 3.61. On their own k-mesh, these sums have 0.29 states per eV and atom at the Fermi level.", "The resistivity times λ is 14.3 × 10⁻¹⁶ Ω m² in the ab plane and 151 along c, with a harmonic mean of 20.5."]}, "run_times": {"this_property": ["r²SCAN single point with band energies, 2 runs (8 atoms, 432 k-points): 13 s (bands at 72 k-points) and 18 s (bands at 132 k-points) on 4 vCPUs (AMD EPYC).", "r²SCAN single point with band energies, 3 runs (8 atoms, 432 k-points, bands at 320 k-points): 9 to 15 s each on 16 vCPUs (AMD EPYC), summing to 37 s.", "BoltzTraP2, band interpolation and Boltzmann transport, 3 runs (8 atoms, 6 bands): from 5 s (132 irreducible k-points) to 6 s (72 irreducible k-points) on 4 vCPUs (AMD EPYC), summing to 16 s.", "Together these used 13 vCPU-minutes."]}}